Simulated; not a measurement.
{"material": "amorphous SiO₂/largely crystalline HfO₂ with an oxide layer of 50% Ag and 50% Lu, at 10.9×10¹⁴ cations/cm²", "family": "thinner and thicker dipole layers between amorphous silica and largely crystalline hafnia", "design": {"dopant": "Lu", "codopant": "Ag", "share": 50, "cations": 12}, "added_cations_1e14_per_cm2": {"Ag": 5.44, "Lu": 5.44}, "method": "Learned potentials made this structure. NEP89 quenched the two films, and PET-MAD relaxed them, and then, with every mass set to 25 u, melted the middle of the stack at 5000 K, held it at 3200 K for 4.5 ps, cooled it to 1400 K in 9 ps and then to 100 K, and relaxed it. r²SCAN at 500 eV (PAW, Γ point, dipole correction) then relaxed it for up to 12 steps, towards 0.12 eV/Å. Atoms tagged 0 stayed where the potentials put them, and those tagged 2 moved as one body. The undoped stacks' and crystalline oxides' values were calculated beforehand in the DFT code, with the same PAW files. A threshold shift is the vacuum step of a blank, which is the same stack with a layer of HfO₂, less this stack's. The blank's layer has as many cations as this one. What HSE06 adds to the blank is taken from a blank with eight. No cell was tested for whether bonds still join the silica to the hafnia.", "check_against_measurements": "At this dose the method failed its check. With La, Al and Y, mean shifts from the blank were 0.37 V off, where predicting no shift gives 0.29, though the three came out in the measured order. From the stack with no layer, which wasn't the check's zero, they were 0.20 V off. The measured values were interpolated or scaled from other doses, and the other elements and quantities are unchecked at this one. No measured shift was compared for Ag. No measured shift was compared for Lu.", "limits": "There is no silicon channel, gate metal or fixed charge, and the layer was put at the interface by hand. The potentials have no explicit long-range electrostatics. PET-MAD's energies favour large dipoles more than r²SCAN's do, so it probably exaggerates differences between layers. The slab's free faces can set its gap. The melt's height is fixed by an assumed volume for each oxide, which the added thickness mostly repeats.", "note": "This is one small glass. Its step scatters from glass to glass by 0.6 to 1.2 V, depending on the layer, so only the mean of many is a prediction. A state's shares are as the DFT code divides it among the atoms, and another division would give other shares.", "zero_of_the_shifts": "The blank only adds HfO₂ to HfO₂, which should shift nothing, yet its vacuum step lies 0.41 ± 0.05 V from that of the stack with no layer, for an unknown cause. So the zero of these shifts is unsure by about that much, and those from the blank were mostly more negative than the measured ones.", "threshold_shift_of_all_cells_V": {"mean": -1.001, "standard_error": 0.092, "cells": 122, "mean_from_the_stack_with_no_layer": -0.573}, "r2SCAN": {"vacuum_step_hafnia_less_silica_eV": -0.345, "slab_gap_eV": 2.41, "highest_filled_state_shares": {"O": 0.49, "Si": 0.0, "Hf": 0.03, "Lu": 0.01, "Ag": 0.47}, "lowest_empty_state_shares": {"O": 0.46, "Si": 0.05, "Hf": 0.02, "Lu": 0.06, "Ag": 0.41}, "threshold_shift_V": -2.202, "largest_force_left_eV_per_angstrom": 0.114, "dopants": {"Ag": {"effective_coordination_number": 3.86, "oxygen_bond_angstrom": 2.354, "share_of_its_oxygens_on_Si": 0.48, "share_of_its_oxygens_on_Hf": 0.52}, "Lu": {"effective_coordination_number": 5.38, "oxygen_bond_angstrom": 2.226, "share_of_its_oxygens_on_Si": 0.56, "share_of_its_oxygens_on_Hf": 0.48}}, "Si_O_Si_bridges": 40, "oxygens_on_one_Si": 16, "O_O_bonds": 0}, "structure_from_the_learned_potentials": {"cell_angstrom": [10.5, 10.5, 30.0], "elements": "O O Si O O O O Si Si O O Si O O O Si O O Si Si Si O O Si O O O Si O O Si Si O O O O O Si Si O O O Si Si O O Si O O Si O O O O O O O O O Si O Si Si O O O O Si Si O O Si Hf O O O Hf Hf O O O Hf O Hf O Hf Hf O O Hf Hf O O O O Hf O O O O Hf Hf O Hf Hf O O O O O O O O O Hf Hf Hf Hf O O O O O Hf O O Hf O O O O Hf O O O Hf Hf O O O Hf O O O O Lu Lu O O Ag Lu O Lu Lu O O O Lu O Ag Ag O O O Ag Ag O Ag", "tags": "100010111010110001101101111100110011101101010001000101011110010100001000112212121111212222222122211212122112112211121222122111111112122211221221111111111111111111111111", "positions_angstrom": [[9.448, 3.217, 9.816], [0.514, 7.755, 8.193], [7.578, 5.099, 6.231], [5.448, 2.96, 7.585], [9.829, 1.382, 11.548], [6.96, 9.418, 6.014], [3.864, 0.227, 13.34], [8.987, 4.624, 10.51], [3.406, 0.126, 9.665], [1.35, 4.02, 5.647], [8.097, 3.541, 14.124], [0.034, 3.964, 6.631], [9.455, 4.699, 12.074], [8.578, 3.482, 18.843], [3.249, 5.728, 5.877], [6.077, 6.374, 8.485], [7.47, 6.648, 5.657], [9.641, 5.927, 9.775], [9.036, 1.678, 10.151], [3.808, 7.034, 6.641], [5.814, 4.655, 10.75], [5.816, 6.203, 10.093], [5.039, 7.69, 5.812], [7.71, 9.662, 12.506], [3.048, 6.027, 13.204], [7.169, 9.442, 10.968], [7.426, 1.394, 10.426], [2.895, 7.597, 13.7], [6.71, 7.757, 7.918], [0.316, 5.029, 7.823], [6.52, 0.079, 9.957], [8.595, 3.533, 17.176], [4.504, 6.445, 8.015], [2.979, 3.756, 7.718], [5.405, 4.57, 12.301], [2.562, 0.31, 11.015], [7.023, 0.474, 13.194], [4.164, 3.02, 8.542], [7.832, 7.482, 14.788], [9.327, 9.601, 12.542], [4.05, 3.232, 5.394], [1.818, 6.085, 9.783], [5.555, 2.891, 5.979], [10.085, 0.507, 12.907], [9.461, 0.794, 8.825], [3.743, 1.508, 8.951], [9.966, 0.881, 7.295], [4.918, 10.132, 10.116], [0.534, 10.145, 6.983], [2.902, 4.169, 6.127], [2.411, 9.718, 8.722], [4.47, 7.938, 13.997], [6.595, 4.036, 5.467], [2.016, 7.477, 15.037], [0.008, 2.388, 7.019], [5.435, 1.502, 15.248], [1.174, 0.343, 13.172], [8.25, 6.135, 13.948], [7.384, 4.374, 10.542], [0.559, 6.25, 8.833], [9.084, 4.483, 6.065], [2.562, 10.279, 12.547], [1.488, 8.949, 7.637], [4.729, 3.787, 9.88], [8.576, 0.774, 6.485], [6.12, 1.372, 5.804], [6.996, 5.216, 7.766], [7.029, 0.372, 6.74], [9.112, 4.732, 13.708], [2.605, 8.134, 6.751], [6.599, 0.377, 8.364], [6.583, 7.89, 6.294], [4.13, 0.446, 20.384], [2.854, 9.07, 20.901], [6.475, 5.592, 24.598], [1.556, 0.344, 22.792], [4.366, 3.798, 20.506], [2.667, 9.091, 23.074], [8.436, 7.145, 18.802], [9.333, 3.842, 22.593], [8.379, 5.608, 20.898], [2.023, 5.524, 19.036], [5.309, 1.01, 18.41], [9.722, 3.474, 20.562], [4.032, 2.094, 24.562], [6.881, 2.07, 19.152], [0.08, 0.341, 24.179], [4.086, 0.345, 22.598], [9.281, 2.094, 24.553], [2.67, 2.094, 23.083], [7.917, 5.591, 23.07], [9.28, 5.597, 24.549], [6.476, 9.087, 24.598], [0.329, 9.158, 17.567], [1.224, 2.092, 24.606], [5.331, 0.338, 24.183], [4.083, 3.841, 22.599], [5.511, 2.005, 20.662], [5.69, 7.052, 18.585], [6.802, 3.839, 22.791], [4.396, 7.479, 20.435], [5.33, 7.339, 24.176], [2.853, 2.229, 16.208], [5.331, 3.84, 24.184], [7.918, 2.091, 23.076], [0.552, 4.625, 19.894], [5.573, 5.769, 20.8], [1.553, 3.842, 22.792], [5.311, 9.249, 20.34], [4.36, 9.488, 16.317], [9.33, 7.341, 22.587], [6.803, 0.34, 22.788], [3.402, 4.111, 18.786], [3.119, 7.461, 18.701], [7.506, 1.778, 15.027], [0.078, 3.842, 24.181], [3.936, 0.822, 16.987], [2.667, 5.594, 23.076], [1.222, 5.594, 24.6], [9.334, 0.346, 22.591], [0.173, 9.301, 20.434], [4.081, 7.339, 22.592], [6.475, 2.088, 24.602], [1.646, 8.973, 19.096], [8.079, 2.016, 20.925], [7.419, 10.454, 15.895], [9.344, 0.307, 20.487], [6.034, 3.932, 19.096], [2.993, 5.673, 20.906], [8.366, 0.504, 18.672], [2.879, 0.091, 18.645], [0.078, 7.341, 24.173], [8.201, 9.038, 20.958], [1.55, 7.342, 22.781], [4.033, 9.09, 24.548], [7.917, 9.09, 23.068], [6.964, 5.691, 19.378], [9.379, 2.249, 16.513], [6.801, 7.341, 22.781], [1.224, 9.088, 24.598], [9.465, 7.499, 20.504], [9.282, 9.092, 24.544], [4.031, 5.594, 24.554], [3.046, 2.154, 20.961], [8.986, 8.105, 15.711], [9.987, 6.913, 17.259], [9.337, 10.416, 16.683], [0.144, 1.781, 20.345], [6.436, 7.12, 15.551], [6.867, 9.198, 18.63], [1.972, 5.326, 15.225], [2.418, 8.623, 12.514], [5.256, 5.926, 13.998], [5.504, 9.889, 14.515], [7.219, 8.465, 13.542], [0.099, 4.749, 14.347], [9.504, 1.02, 14.328], [4.551, 7.405, 16.826], [4.143, 5.544, 15.723], [4.883, 2.572, 13.344], [1.27, 5.388, 11.86], [8.858, 5.062, 16.839], [1.288, 5.683, 17.141], [7.087, 2.888, 16.873], [0.896, 2.233, 15.448], [4.755, 3.654, 16.821], [0.58, 7.129, 19.302], [3.538, 7.279, 10.43]]}, "structure_after_r2SCAN": {"cell_angstrom": [10.5, 10.5, 30.0], "elements": "O O Si O O O O Si Si O O Si O O O Si O O Si Si Si O O Si O O O Si O O Si Si O O O O O Si Si O O O Si Si O O Si O O Si O O O O O O O O O Si O Si Si O O O O Si Si O O Si Hf O O O Hf Hf O O O Hf O Hf O Hf Hf O O Hf Hf O O O O Hf O O O O Hf Hf O Hf Hf O O O O O O O O O Hf Hf Hf Hf O O O O O Hf O O Hf O O O O Hf O O O Hf Hf O O O Hf O O O O Lu Lu O O Ag Lu O Lu Lu O O O Lu O Ag Ag O O O Ag Ag O Ag", "tags": "100010111010110001101101111100110011101101010001000101011110010100001000112212121111212222222122211212122112112211121222122111111112122211221221111111111111111111111111", "positions_angstrom": [[9.458, 3.228, 9.74], [0.514, 7.755, 8.193], [7.578, 5.099, 6.231], [5.448, 2.96, 7.585], [9.882, 1.446, 11.51], [6.96, 9.418, 6.014], [3.884, 0.167, 13.293], [8.98, 4.63, 10.425], [3.416, 0.12, 9.664], [1.35, 4.02, 5.647], [8.253, 3.454, 13.984], [0.034, 3.964, 6.631], [9.435, 4.71, 11.976], [8.717, 3.627, 18.499], [3.249, 5.728, 5.877], [6.077, 6.374, 8.485], [7.47, 6.648, 5.657], [9.618, 5.953, 9.719], [9.05, 1.702, 10.13], [3.808, 7.034, 6.641], [5.831, 4.628, 10.704], [5.824, 6.196, 10.09], [5.039, 7.69, 5.812], [7.826, 9.594, 12.275], [3.089, 5.961, 13.015], [7.267, 9.374, 10.755], [7.445, 1.401, 10.416], [2.999, 7.502, 13.576], [6.71, 7.757, 7.918], [0.316, 5.029, 7.823], [6.537, 0.088, 9.936], [8.774, 3.576, 16.844], [4.504, 6.445, 8.015], [2.979, 3.756, 7.718], [5.472, 4.509, 12.251], [2.559, 0.28, 11.001], [7.087, 0.378, 12.964], [4.164, 3.02, 8.542], [7.924, 7.504, 14.571], [9.44, 9.585, 12.301], [4.05, 3.232, 5.394], [1.827, 6.075, 9.76], [5.555, 2.891, 5.979], [10.143, 0.479, 12.804], [9.461, 0.794, 8.825], [3.743, 1.508, 8.951], [9.966, 0.881, 7.295], [4.939, 10.159, 10.132], [0.534, 10.145, 6.983], [2.902, 4.169, 6.127], [2.411, 9.718, 8.722], [4.592, 7.875, 13.698], [6.595, 4.036, 5.467], [2.336, 7.36, 15.036], [0.008, 2.388, 7.019], [5.525, 1.436, 15.013], [1.206, 0.324, 13.149], [8.118, 6.029, 13.842], [7.384, 4.352, 10.427], [0.559, 6.25, 8.833], [9.084, 4.483, 6.065], [2.572, 10.223, 12.524], [1.488, 8.949, 7.637], [4.709, 3.795, 9.865], [8.576, 0.774, 6.485], [6.12, 1.372, 5.804], [6.996, 5.216, 7.766], [7.029, 0.372, 6.74], [9.17, 4.73, 13.613], [2.605, 8.134, 6.751], [6.599, 0.377, 8.364], [6.583, 7.89, 6.294], [4.266, 0.534, 19.979], [3.024, 9.177, 20.496], [6.661, 5.695, 24.204], [1.742, 0.447, 22.398], [4.547, 3.868, 20.126], [2.853, 9.194, 22.68], [8.609, 7.215, 18.381], [9.519, 3.946, 22.2], [8.531, 5.73, 20.51], [2.179, 5.594, 18.739], [5.4, 1.168, 17.994], [9.878, 3.567, 20.186], [4.219, 2.197, 24.169], [7.051, 2.118, 18.79], [0.267, 0.444, 23.786], [4.272, 0.448, 22.204], [9.468, 2.197, 24.16], [2.856, 2.197, 22.689], [8.103, 5.695, 22.677], [9.466, 5.7, 24.156], [6.662, 9.19, 24.205], [0.524, 9.196, 17.136], [1.41, 2.195, 24.212], [5.518, 0.442, 23.789], [4.27, 3.944, 22.205], [5.68, 2.057, 20.276], [5.79, 7.11, 18.219], [6.988, 3.943, 22.398], [4.586, 7.579, 20.052], [5.516, 7.442, 23.783], [3.151, 2.593, 15.656], [5.517, 3.943, 23.79], [8.105, 2.194, 22.682], [0.727, 4.781, 19.698], [5.769, 5.876, 20.435], [1.739, 3.945, 22.399], [5.472, 9.362, 19.872], [4.392, 9.576, 16.055], [9.517, 7.444, 22.193], [6.989, 0.444, 22.395], [3.56, 4.189, 18.426], [3.238, 7.531, 18.342], [7.526, 1.69, 14.718], [0.264, 3.945, 23.788], [4.06, 0.971, 16.586], [2.853, 5.697, 22.683], [1.409, 5.698, 24.206], [9.521, 0.449, 22.198], [0.334, 9.404, 20.005], [4.267, 7.442, 22.199], [6.662, 2.191, 24.209], [1.809, 9.069, 18.698], [8.248, 2.106, 20.549], [7.477, 10.384, 15.689], [9.51, 0.401, 20.104], [6.216, 4.002, 18.75], [3.197, 5.783, 20.534], [8.508, 0.58, 18.32], [2.975, 0.237, 18.242], [0.264, 7.444, 23.78], [8.374, 9.134, 20.56], [1.736, 7.445, 22.388], [4.219, 9.193, 24.155], [8.103, 9.194, 22.675], [7.119, 5.787, 18.993], [9.673, 2.292, 16.365], [6.987, 7.444, 22.387], [1.411, 9.192, 24.205], [9.609, 7.594, 20.099], [9.468, 9.196, 24.15], [4.217, 5.698, 24.16], [3.217, 2.257, 20.564], [9.183, 8.108, 15.328], [10.208, 6.927, 16.878], [9.483, 10.422, 16.338], [0.295, 1.892, 19.894], [6.521, 7.363, 15.376], [6.927, 9.266, 17.957], [2.198, 5.066, 15.019], [2.39, 8.572, 12.49], [5.533, 5.936, 13.832], [5.609, 9.765, 14.304], [7.343, 8.369, 13.249], [0.175, 4.91, 14.171], [9.47, 0.875, 14.208], [4.503, 7.471, 16.523], [4.343, 5.546, 15.472], [4.484, 2.675, 13.42], [1.251, 5.273, 11.794], [8.952, 5.1, 16.433], [1.398, 5.54, 16.855], [7.308, 2.828, 16.564], [1.182, 2.392, 16.082], [5.226, 3.862, 16.518], [0.74, 7.217, 18.9], [3.552, 7.174, 10.529]]}, "run_times": ["melt and quench of 2 cells with the learned potential PET-MAD, 64 runs (168 atoms): 2,308 to 5,326 s each on 4 vCPUs (AMD EPYC, Intel Xeon).", "r²SCAN relaxation, 125 runs (168 atoms): 147 to 1,434 s each on 16 vCPUs (AMD EPYC, Intel Xeon).", "HSE06 single point, 4 runs (168 atoms): 546 to 1,213 s each on 16 vCPUs (AMD EPYC, Intel Xeon)."]}